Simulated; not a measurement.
{"formula": "Sr2Fe(CO3)F5", "space_group": "P2_1/c", "property": "band gap", "method": {"name": "HSE06, without phonons or spin–orbit coupling", "program": "dft", "known_error": "In our tests on 44 magnetic insulators of 3d metals, HSE06 missed the measured gap, mostly an edge of absorption, by 0.7 eV on average, and was usually too wide."}, "notes": ["Excitations within a partly filled d shell can absorb light far below this gap.", "Coordinates of k are in the reciprocal axes of the conventional cell.", "The remaining notes are on the crystal's structure and ground state.", "r²SCAN+U can choose the wrong magnetic order, or give one to a crystal that really has none."], "structure": {"cell": {"a": 5.539, "b": 8.799, "c": 13.728, "beta": 105.53}, "sites": [["Sr", "4e", 0.1913, 0.1095, 0.4028], ["Sr", "4e", 0.1923, 0.6386, 0.4147], ["Fe", "4e", 0.3143, 0.629, 0.6735], ["C", "4e", 0.3129, 0.1247, 0.6351], ["O", "4e", 0.083, 0.1213, 0.5817], ["O", "4e", 0.3555, 0.1303, 0.7323], ["O", "4e", 0.4906, 0.1225, 0.5918], ["F", "4e", 0.0245, 0.1294, 0.9313], ["F", "4e", 0.1738, 0.7122, 0.2369], ["F", "4e", 0.1743, 0.0386, 0.2284], ["F", "4e", 0.3924, 0.7174, 0.0831], ["F", "4e", 0.4152, 0.0132, 0.0837]], "relaxed_in": "r²SCAN+U (U = 2.5 eV on Fe)", "starting_structure": "a calculated one from the Materials Project"}, "values": {"band_gap_eV": 4.04, "gap_type": "direct", "valence_top_at": "zone-boundary point k = (0, 0.5, 0)", "conduction_bottom_at": "zone-boundary point k = (0, 0.5, 0)", "least_direct_gap_eV": 4.04, "sizes_of_the_largest_moments_within_atomic_spheres_μB": {"Fe": 4.07}}, "ground_state": {"method": "r²SCAN+U", "program": "dft", "energy_above_hull_meV_per_atom": 0, "band_gap_eV": 2.78, "magnetic_order": "antiferromagnetic"}, "run_times": {"this_property": ["HSE06 single point with band energies (48 atoms, 16 k-points, bands at 4 k-points, spin-polarised): 1.9 min on 32 vCPUs (AMD EPYC)."]}}